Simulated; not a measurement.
{"formula": "BaRu2P2", "space_group": "I4/mmm", "property": "band gap", "method": {"name": "HSE06, without phonons or spin–orbit coupling", "program": "dft", "known_error": "In our tests HSE06 closed several narrow gaps, of up to 0.3 eV, and an optical one of 0.75 eV. A zero can also be false where the real crystal has a lower symmetry."}, "values": {"band_gap_eV": 0.0}, "structure": {"cell": {"a": 4.035, "c": 12.238}, "sites": [["Ba", "2a", 0, 0, 0], ["Ru", "4d", 0, 0.5, 0.25], ["P", "4e", 0, 0, 0.3423]], "relaxed_in": "r²SCAN", "starting_structure": "a calculated one from the Materials Project"}, "ground_state": {"method": "r²SCAN", "program": "dft", "energy_above_hull_meV_per_atom": 0, "band_gap_eV": 0.0, "magnetic_order": "none"}, "run_times": {"this_property": ["HSE06 single point with band energies (5 atoms, 147 k-points, bands at 3 k-points): 29 s on 16 vCPUs (AMD EPYC)."]}}